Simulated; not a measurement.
{"formula": "Ba4SrU3O12", "space_group": "C2", "property": "magnetic ordering temperature, exchange couplings and magnons", "method": {"name": "r²SCAN+U (U = 1 eV on uranium) fit to collinear orders' energies, with a classical Monte Carlo", "program": "The DFT code and UppASD 6.0.2", "known_error": "Our tests had too few crystals with such spins to give its error."}, "notes": ["These values belong to the calculated collinear order, which may well not be the real one, and another order would have others.", "The couplings are from the energies of collinear orders, with the relaxed crystal held. 22 runs were made, in cells of up to 80 atoms. The k-meshes have 16 to 30 points.", "The Curie–Weiss temperature is much rougher than an ordering temperature, and can have the wrong sign where couplings compete.", "With a U the couplings and magnons may still be too strong. Classical spins order too low, which can hide that in the temperature.", "An element's sites are numbered as they come in the structure.", "The remaining notes are on the crystal's structure and ground state.", "The ground state's moments on uranium are the spins alone, without the orbital moments that spin–orbit coupling brings. The real moments on uranium, and their order, may be quite different, or they may vanish.", "In our tests on UO₂, CeO₂ and CeF₃, the gap in r²SCAN+U was about 1 to 3 eV too narrow (against the measured gaps in Chen and Kaltsoyannis, J. Phys. Chem. C 126, 11426, 2022; Lukens et al., Chemical Science, 2023; and Itoh et al., Journal of Luminescence, 2009).", "With spin–orbit coupling a gap in r²SCAN+U is usually too narrow, so it needn't be nearer the real one than the gap without.", "r²SCAN+U can choose the wrong magnetic order, or give one to a crystal that really has none.", "With a U, an order of the f orbitals can distort a crystal far more than it really does."], "caution": "The crystal's structure or ground state is in some doubt; see the notes after the results.", "values": {"curie_temperature_K": null}, "structure": {"cell": {"a": 8.794, "b": 12.624, "c": 7.665, "beta": 124.94}, "sites": [["Ba", "2a", 0, 0, 0], ["Ba", "2a", 0, 0.4988, 0], ["Ba", "4c", 0.2463, 0.2377, 0.4882], ["Sr", "2b", 0, 0.4958, 0.5], ["U", "2b", 0, 0.9995, 0.5], ["U", "4c", 0.249, 0.7501, 0.9998], ["O", "2a", 0, 0.2105, 0], ["O", "2a", 0, 0.7895, 0], ["O", "4c", 0.0896, 0.3618, 0.7701], ["O", "4c", 0.0935, 0.638, 0.7662], ["O", "4c", 0.1717, 0.1311, 0.7554], ["O", "4c", 0.1739, 0.8697, 0.7569], ["O", "4c", 0.1932, 0.0145, 0.4217]], "relaxed_in": "r²SCAN+U (U = 1 eV on uranium)", "starting_structure": "a calculated one from the Alexandria database"}, "ground_state": {"method": "r²SCAN+U", "program": "dft", "energy_above_hull_meV_per_atom": 0, "magnetic_order": "ferromagnetic", "kind_of_order_is_decided_in_this_method": false}, "notes_on_the_results": {"notes": ["Because of the f moments of U, none of the figures below is given as a value.", "They are fitted to E = −Σ J e·e over pairs of unit vectors, so a positive J favours parallel spins. There are 16 couplings, out to 7.7 Å, which take in those of longer bonds. Of the couplings, 6 are too small to tell from none, and taken as none. The fit has no separate term for 2 bonds within that reach, the shortest at 7.69 Å, so their couplings are either missing or taken in by others. The fit misses the energies by 0.02 meV per spin, where those energies span 4.1 meV per spin. With only 7 of the couplings it misses by 0.06, so the others may be standing in for something else, and the results are rough. The spins are U2 1.0 and U1 2.0 μB, by the orders' net moments. Spin–orbit coupling is left out, and the functional describes the f moments of U badly, so what follows may be far from the truth. One of the orders lies 0.89 meV per spin below the calculated order.", "The chief couplings in meV, each with the first atom's number of such neighbours: U2–U2 −0.88 (1 at 4.38 Å), −0.82 (1 at 4.41 Å), −0.05 (1 at 6.28 Å), −0.07 (2 at 7.67 Å), −0.05 (2 at 7.67 Å); U2–U1 +1.18 (1 at 4.45 Å), +0.95 (1 at 4.45 Å), +0.13 (1 at 6.26 Å), +0.10 (1 at 6.26 Å); U1–U1 +0.08 (2 at 7.67 Å).", "All of one atom's couplings add up to: U2 +0.38, U1 +4.87 meV.", "Cooled in UppASD, the model ends in another collinear order, 0.93 meV per spin below this order. That gain is 49.7% of the cooled state's energy. In that state the U2–U2 pairs at 4.38 Å that are parallel in this order have a mean cosine of −1.00, and the U2–U2 pairs at 4.41 Å that are parallel in this order have a mean cosine of −1.00.", "In a classical Monte Carlo (UppASD) the cooled state orders at 8.8 K, against 14 K in mean field. That state isn't the collinear order that was calculated. The Curie–Weiss temperature is +10 K for these classical spins.", "With the same couplings, quantum spins that all had one S would have mean-field and Curie–Weiss temperatures (S + 1)/S times as large as these classical ones. But the model's moments differ in size, and if the real spins do too, no such factor holds.", "The remaining notes are on the crystal's structure and ground state.", "The crystal's relaxation began in space group Im-3m with 20 atoms in the primitive cell, and didn't keep that symmetry.", "The magnetic order is undecided, since the lowest states are too close to rank with confidence.", "The gap depends on the order: in r²SCAN+U and on the same k-points, another state, with opposed spins and no net moment, has a gap that is 0.24 eV wider."]}, "run_times": {"this_property": ["r²SCAN+U single point, 22 runs (spin-polarised): from 50 s (40 atoms, 30 k-points) to 24 min (80 atoms, 16 k-points) on 16 vCPUs, summing to 3.8 h.", "UppASD, classical Heisenberg Monte Carlo temperature scan with the model's ground state (6 spins and 32 couplings per cell, supercells of some thousands of spins): 16 s on 16 vCPUs (Intel Xeon).", "Together these used 61 vCPU-hours."]}}